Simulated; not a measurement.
{"formula": "MnCr2RuO8", "space_group": "Cmmm", "property": "relaxed structure and formation energy", "method": {"name": "r²SCAN+U (U = 1.7 eV on Mn and 1 eV on Cr)", "program": "dft", "known_error": "On oxides and halides with a U in our tests, it missed measured formation enthalpies by 0.03 eV per atom and volumes by 1% on average. Its competing phases and elements may have used any of our builds. Put on one zero, their energies agreed within 0.13 meV per atom in nine of ten, but about one magnetic run in fifty ended in another state."}, "notes": ["A learned potential took the relaxation's first steps, and DFT finished it. No distortion of lower symmetry was looked for, except any that an order of spins or orbitals brings, so the crystal may be unstable against one.", "The hull is built from a list of measured and predicted phases of these elements, in the same method. Most of those were relaxed by a learned potential and then loosely by DFT, which in a few left the potential's cell as it was.", "The energies of the metals with a U, and of O₂, F₂ and Cl₂, each have a shift that is fitted to measured formation enthalpies.", "The states at the Fermi level are averaged over about 0.1 eV.", "A label such as O1 counts that element's sites, in the structure's order.", "Our list of phases has no other structure of this formula, so none was compared.", "The calculation leaves out spin–orbit coupling, which is strong on Ru, and can change or remove the moments, and with them the order and any gap.", "r²SCAN+U can choose the wrong magnetic order, or give one to a crystal that really has none."], "caution": "Some of these results are doubtful; see the notes after them.", "values": {"formation_energy_eV_per_atom": -1.818, "energy_above_hull_meV_per_atom": 17, "band_gap_eV": 0.0, "states_at_fermi_level_per_eV_per_atom": 0.33, "unenhanced_sommerfeld_coefficient_mJ_per_K2_per_mol_of_atoms": 0.78, "density_g_per_cm3": 5.49, "volume_Å3_per_atom": 9.78, "magnetic_order": "antiferromagnetic", "kind_of_order_is_decided_in_this_method": false, "net_moment_μB_per_formula_unit": 0.0, "dimensions_of_bonding": 3, "is_polar": false, "nearest_neighbours_Å": {"Cr–O": 1.9, "Mn–O": 1.9, "Ru–O": 1.92}, "neighbours": {"Mn": "6 O (2 at 1.90 and 4 at 1.91 Å) [MnO₆ octahedron, angles 81 to 99°]", "Cr": "6 O (2 at 1.90, 2 at 1.93 and 2 at 1.94 Å) [CrO₆ octahedron, angles 78 to 100°]", "Ru": "6 O (2 at 1.92 and 4 at 1.94 Å) [RuO₆ octahedron, angles 79 to 101°]", "O1": "1 Mn at 1.90 Å and 2 Cr at 1.90 Å", "O2": "1 Ru at 1.92 Å and 2 Cr at 1.93 Å", "O3": "1 Mn at 1.91 Å, 1 Cr at 1.94 Å and 1 Ru at 1.94 Å"}, "shortest_distances_of_other_pairs_Å": {"Cr–Cr": 2.88, "Mn–Ru": 2.94, "Mn–Cr": 3.45, "Cr–Ru": 3.48}, "lowest_mixture_of_other_formulas": [{"formula": "Cr2RuO6", "space_group": "P4_2/mnm", "share_of_atoms": 0.75, "formation_energy_eV_per_atom": -1.835, "structure_is_from": "our own calculations"}, {"formula": "MnO2", "space_group": "P4_2/mnm", "share_of_atoms": 0.25, "formation_energy_eV_per_atom": -1.836, "structure_is_from": "the Materials Project"}], "energy_above_that_mixture_meV_per_atom": 17}, "structure": {"cell": {"a": 6.279, "b": 6.354, "c": 5.885}, "sites": [["Mn", "2a", 0, 0, 0], ["Cr", "4l", 0, 0.5, 0.2451], ["Ru", "2d", 0, 0, 0.5], ["O", "4g", 0.3025, 0, 0], ["O", "4h", 0.306, 0, 0.5], ["O", "8n", 0, 0.1949, 0.2464]], "relaxed_in": "r²SCAN+U (U = 1.7 eV on Mn and 1 eV on Cr)", "before_relaxation": {"source": "a calculated one from the Alexandria database", "space_group": "Cmmm", "cell": {"a": 6.378, "b": 6.47, "c": 6.038}, "sites": [["Mn", "2a", 0, 0, 0], ["Cr", "4l", 0, 0.5, 0.2447], ["Ru", "2d", 0, 0, 0.5], ["O", "4g", 0.3013, 0, 0], ["O", "4h", 0.299, 0, 0.5], ["O", "8n", 0, 0.1932, 0.2493]]}}, "notes_on_the_results": {"notes": ["Through its 6 O, Mn shares edges with 2 Ru, and corners with 8 Cr. Through its 6 O, Cr shares edges with 2 Cr, and corners with 4 Mn and 4 Ru. Through its 6 O, Ru shares edges with 2 Mn, and corners with 8 Cr.", "The formation energy is relative to Mn's fitted energy, Cr's fitted energy, hcp Ru and O₂'s fitted energy.", "The magnetic order is undecided, since the lowest states are too close to rank with confidence.", "Occupations of the d shells' natural orbitals, out of 1 for each spin, with U = 1 eV on Cr and 1.7 eV on Mn: Mn, majority 0.99 × 3, 0.51, 0.48 and minority 0.32, 0.30, 0.17, 0.13, 0.08; Cr, majority 0.97, 0.86, 0.79, 0.37, 0.35 and minority 0.29, 0.27, 0.14, 0.12, 0.09.", "The electrons with a U may settle in several states, and this is the lowest that a search found in this cell.", "The crystal comes out as a metal with its U, which suits insulators: a U favours moments, and an order of charges or orbitals that would open a gap can be missed."]}, "run_times": {"relaxation_and_ground_state": ["The learned potential PET-OMat, first guess at the structure, which DFT may not use (12 atoms): 9 s on 4 vCPUs (AMD EPYC).", "r²SCAN+U single point, 29 runs: from 7 s (12 atoms, 150 k-points, light settings) to 20 s (24 atoms, 36 k-points, spin-polarised, light settings) on 4 vCPUs, summing to 6.6 min.", "r²SCAN+U single point, 14 runs (spin-polarised): from 9 s (24 atoms, 96 k-points, light settings) to 61 s (24 atoms, 378 k-points) on 16 vCPUs, summing to 5.2 min.", "r²SCAN+U search for the lowest filling of the orbitals, 2 runs (spin-polarised, light settings): 25 s (24 atoms, 3×3×3 k-mesh) and 29 s (12 atoms, 32 k-points) on 4 vCPUs.", "r²SCAN+U relaxation, 5 runs (spin-polarised): from 25 s (12 atoms, 360 k-points, 7 steps) to 83 s (24 atoms, 180 k-points, 7 steps) on 16 vCPUs (AMD EPYC), summing to 3.1 min.", "r²SCAN+U single point, 2 runs (24 atoms, 96 k-points, spin-polarised, light settings): 19 s to 2.8 min each on 16 vCPUs (AMD EPYC).", "r²SCAN+U single point (12 atoms, 150 k-points, spin-polarised, light settings): 52 s on 4 vCPUs (AMD EPYC).", "r²SCAN+U single point with band energies (24 atoms, 392 k-points, bands at 184 k-points, spin-polarised): 53 s on 16 vCPUs (AMD EPYC).", "Together these used 3.8 vCPU-hours."]}}